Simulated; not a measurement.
{"formula": "La12Cu5Sn", "space_group": "Immm", "property": "Mössbauer parameters", "of": {"nucleus": "119Sn"}, "method": {"name": "r²SCAN", "program": "dft", "known_error": "In our tests its isomer shifts missed 27 measured ones by 0.12 mm/s on average, and its splittings were typically a quarter off, and too large for tin(II)."}, "notes": ["The parameters are for atoms at rest. Velocities are for the γ ray of 23.87 keV. The splitting has the sign of eQVzz, for the excited level's tabulated quadrupole moment Q of −132 mb (Stone, IAEA, INDC(NDS)-0833, 2021).", "The isomer shift is against CaSnO₃ or SnO₂, from the density at the nucleus by a straight line that is fitted to the measured shifts of 27 sites. How well it ranks similar crystals hasn't been tested.", "Spin–orbit coupling is left out, which can move the gradients at and beside Sn. In our tests it moved some heavy elements' by next to nothing, and Bi's in Bi₂Se₃ by over half."], "structure": {"cell": {"a": 9.371, "b": 10.199, "c": 11.252}, "sites": [["La", "8l", 0, 0.1884, 0.214], ["La", "8m", 0.3044, 0, 0.3233], ["La", "8n", 0.2917, 0.1821, 0], ["Cu", "2a", 0, 0, 0], ["Cu", "4g", 0, 0.3623, 0], ["Cu", "4j", 0.5, 0, 0.1153], ["Sn", "2c", 0.5, 0.5, 0]], "relaxed_in": "r²SCAN", "starting_structure": "a calculated one from the Alexandria database"}, "values": {"sites": {"Sn": {"isomer_shift_mm_per_s": 1.82, "quadrupole_splitting_mm_per_s": 0.72, "Vzz_1e21_V_per_m2": -8.58, "asymmetry": 0.22, "Vzz_axis": "along a"}}}, "ground_state": {"method": "r²SCAN", "program": "dft", "energy_above_hull_meV_per_atom": 33, "magnetic_order": "none"}, "notes_on_the_results": {"notes": ["By Löwdin's projections, Sn's valence shell holds 1.43 s and 3.14 p electrons, of which the p orbital along the axis of Vzz holds 1.08 electrons, and the two across it 1.03 each on average. These counts move charge from anions to cations, so they compare only between sites with like neighbours, and to about 0.03 electron. In our tests an imbalance of under 0.2 electron followed the gradient poorly. In a few test crystals an s electron was worth about +3.6 mm/s of shift, and a p electron −0.4."]}, "run_times": {"this_property": ["r²SCAN single point with electric field gradients, 2 runs (18 atoms): 17 s (192 k-points) and 95 s (7×7×7 k-mesh) on 16 vCPUs.", "r²SCAN single point (18 atoms, 192 k-points): 39 s on 16 vCPUs (AMD EPYC).", "Together these used 40 vCPU-minutes."]}}